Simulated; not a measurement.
{"formula": "CaBi2Te4", "space_group": "R-3m", "property": "refractive index and optical absorption", "method": {"name": "r²SCAN with spin–orbit coupling, by independent particles, with the shift that would give HSE06's gap without the coupling, and without excitons, local fields or phonons", "program": "dft"}, "notes": ["Optical spectrum by independent particles, in the DFT code with r²SCAN and spin–orbit coupling, on the structure that r²SCAN+rVV10 relaxed, without excitons, local fields or phonons. Each transition is smeared by 0.1 eV, which limits how well an onset is placed.", "The remaining notes are on the crystal's structure and ground state.", "Without spin–orbit coupling, the gap in r²SCAN+rVV10 of a compound of Pb, Bi or Po can be far wider than the real one, as it is in PbTe and Bi₂Te₃.", "With spin–orbit coupling a gap in r²SCAN+rVV10 is usually too narrow, so it needn't be nearer the real one than the gap without."], "caution": "Some of these results are doubtful; see the notes after them.", "structure": {"cell": {"a": 4.423, "c": 42.693}, "sites": [["Ca", "3a", 0, 0, 0], ["Bi", "6c", 0, 0, 0.4251], ["Te", "6c", 0, 0, 0.1311], ["Te", "6c", 0, 0, 0.2898]], "relaxed_in": "r²SCAN+rVV10", "starting_structure": "a calculated one, made by putting other elements into a structure from the Materials Project or the Crystallography Open Database and relaxing it with the learned potential PET-OMat"}, "values": {"refractive_index_at_589_nm": null, "onset_of_direct_absorption_at_1_per_μm_eV": null}, "ground_state": {"method": "r²SCAN+rVV10", "program": "dft", "energy_above_hull_meV_per_atom": 23, "magnetic_order": "none"}, "notes_on_the_results": {"notes": ["Since the unshifted direct gap with the coupling is so narrow, none of the figures in these notes is given as a value.", "Every transition is moved up by 0.18 eV, which without the coupling would make the least direct gap 1.24 eV, as in HSE06. The coupling narrows r²SCAN's least direct gap by 1.01 eV, to 0.05 eV, which the shift makes 0.23 eV. It narrows r²SCAN's band gap by 1.01 eV, and the same change turns the 1.24 eV in HSE06 into 0.23 eV.", "Averaged over polarisations, absorption reaches 1 per μm (10⁴ cm⁻¹) at 0.23 eV, which is at the band gap of 0.23 eV, and 10 per μm at 1.08 eV. At 589 nm (2.10 eV) it is 40 per μm.", "Some polarisation reaches 1 per μm at 0.23 eV, and at 0.70 eV all of them do, a spread of 0.47 eV. By axis, it is first reached at 0.23 eV across c and 0.70 eV along c.", "Up to 7 eV, the mean ε₂ has peaks of 20 at 2.5 eV and 17 at 3.9 eV.", "With the ions held, the mean permittivity is 25.94 in the static limit, for a long-wave index of 5.09 and a birefringence of 1.600. At 589 nm the mean refractive index is 4.52 (4.40 across c and 4.84 along c), with a birefringence of 0.440. That photon's energy lies above the direct gap, so the index there is the real part of a complex one, and can change fast with the wavelength. The mean index doesn't rise from 656 nm to 486, where it is 4.47 and 3.98, so it has no Abbe number.", "Sunlight (AM1.5G) offers 69.0 mA/cm² above the band gap of 0.23 eV, of which a film 500 nm thick on a mirror, with no reflection at its front, absorbs 68.2. With only the radiative loss of a perfect absorber with that gap, the film's efficiency would be 2.3%.", "Without the coupling, by the same functional and shift, absorption would reach 1 per μm at 1.45 eV, which is 0.21 eV above its band gap of 1.24 eV; at 589 nm the absorption would be 27 per μm and the index 5.07; the film's efficiency would be 27.9%.", "Local fields would lower the index and the absorption most for light polarised perpendicular to its layers. The shift exceeds the unshifted direct gap with the coupling, so the strength of the absorption near the edge is uncertain. With the coupling the unshifted direct gap is under 0.15 eV. In this sum one k-point at so narrow a gap stands for its whole cell of the mesh, or is missed, so the absorption near the edge and the permittivity can be out several times over."], "on_the_method": {"known_error": "Our tests don't cover a spectrum that fails its checks."}}, "run_times": {"this_property": ["r²SCAN single point, 2 runs (7 atoms): 4 s (49 k-points) and 9 s (169 k-points) on 4 vCPUs.", "r²SCAN single point with band energies (7 atoms, 49 k-points, bands at 41 k-points): 3 s on one H100 GPU.", "r²SCAN single point with band energies (7 atoms, 49 k-points, bands at 4 k-points): 9 s on 4 vCPUs (Intel Xeon Platinum 8259CL).", "HSE06 single point with band energies (7 atoms, 100 k-points, bands at 3 k-points): 39 s on 16 vCPUs (AMD EPYC).", "r²SCAN+SOC single point with band energies (7 atoms, 49 k-points, with a search for the band edges over many further k-points): 17 s on 4 vCPUs (AMD EPYC 9R45).", "r²SCAN+SOC ground state and band symmetries (7 atoms, 6×6×6 k-mesh): 36 s on 16 vCPUs (AMD EPYC).", "r²SCAN+SOC single point with independent-particle optics (7 atoms, 196 k-points, 5,292-point k-mesh for the optics, 94 empty bands): 36 min on 16 vCPUs (AMD EPYC).", "r²SCAN single point with independent-particle optics (7 atoms, 196 k-points, 5,292-point k-mesh for the optics, 47 empty bands): 98 s on 16 vCPUs (AMD EPYC).", "r²SCAN single point with independent-particle optics (7 atoms, 100 k-points, 47 empty bands): 2.5 min on 4 vCPUs (AMD EPYC).", "Together these used 11 vCPU-hours and 3 s of an H100."]}}